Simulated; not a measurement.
{"formula": "BaCa5Te6", "space_group": "C2/m", "property": "point defect", "of": {"defect": "Li on Ca's site", "site": ["Ca", "2d", 0, 0.5, 0.5]}, "method": {"name": "r²SCAN+rVV10 supercell at one k-point, searched from several starting structures in PBEsol, corrected for its size, and set against HSE06's band edges", "program": "VASP 6.6.1, with our DFT code for the band edges and the permittivity, and pydefect 0.10.1 for the correction", "known_error": "Twenty-four acceptors' levels were 0.26 eV from measured ones on average, and mostly too deep, and localised holes were up to 0.8 eV too deep; formation energies were 0.5 eV off for Schottky and Frenkel pairs, nearly all in halides, and a like calculation of neutral oxygen vacancies was 0.8 eV off."}, "notes": ["Only the nearest neighbours are listed, so longer bonds may be left out.", "The remaining notes are on the crystal's structure and ground state.", "The gap in r²SCAN+rVV10 is typically 20 to 30% too narrow, by our tests.", "With spin–orbit coupling a gap in r²SCAN+rVV10 is usually too narrow, so it needn't be nearer the real one than the gap without."], "caution": "Some of these results are doubtful; see the notes after them.", "values": {"host_band_gap_eV": 2.26, "stable_charges": [0, -1], "further_charges_may_be_stable": true, "transition_levels": [{"charges": "0/-1", "above_valence_band_eV": 0.1, "below_conduction_band_eV": 2.16}], "formation_energy_with_fermi_level_at_valence_band_top_eV": {"0": 1.13, "-1": 1.23}, "formation_energy_with_fermi_level_in_mid_gap_eV": 0.1, "growth_for_these_energies": {"favours_the_defect": "most", "chemical_potentials_from_elements_at_0_K_eV": {"Li": -1.73, "Ca": -3.78}, "in_equilibrium_with": ["the phases into which the crystal would decompose, in its place", "solid BaTe from the Materials Project", "solid CaTe from the Materials Project", "solid BaTe₂ from the Materials Project", "solid Li₂Te from the Materials Project"]}, "unpaired_electrons": {"0": 1, "-1": 0}}, "structure": {"cell": {"a": 7.926, "b": 13.724, "c": 7.918, "beta": 109.57}, "sites": [["Ba", "2a", 0, 0, 0], ["Ca", "2d", 0, 0.5, 0.5], ["Ca", "4g", 0, 0.3323, 0], ["Ca", "4h", 0, 0.1632, 0.5], ["Te", "4i", 0.2622, 0, 0.7416], ["Te", "8j", 0.2391, 0.3257, 0.7414]], "relaxed_in": "r²SCAN+rVV10", "starting_structure": "a calculated one from the Alexandria database"}, "ground_state": {"method": "r²SCAN+rVV10", "program": "our DFT code", "energy_above_hull_meV_per_atom": 25, "magnetic_order": "none"}, "notes_on_the_results": {"notes": ["Charges from +1 to −1 were calculated, in a supercell of 48 atoms whose images lie 12.1 Å apart. There, at one mean-value k-point, away from Γ, VASP relaxed twelve defect structures with PBEsol, and then, with r²SCAN+rVV10, the best at each charge that the defect held. A relaxation stops, often at its first step in the second functional, once it is predicted to gain under 4 meV more in the first or 8 meV in the second, and that gain is counted. One that runs out of steps may have up to 50 meV left. The size correction (after Kumagai and Oba) uses a static permittivity of 11.7 to 12.0 by axis. Of three sites it is on the one that is lowest at a charge of −1, by 0.01 and 0.01 eV in PBEsol. Its other charges were started only there, and on another site its levels may differ.", "Aligned by the mean electrostatic potential, HSE06's valence-band top lies 0.24 eV below r²SCAN+rVV10's, and its conduction-band bottom 0.18 eV above r²SCAN+rVV10's, whose gap is 1.84 eV with the supercell's settings. These values leave out spin–orbit coupling, which narrows the ground state's gap by 0.26 eV. Unless it is said below, a deep level stays put while those edges move, so its depth changes by that edge's shift.", "At the level (0/−1) the hole is localised on a pair of Te that were 4.42 Å apart, though it is at the point of spreading. Its energy is taken from the orbital that it empties, in the distorted cell with that orbital filled, since r²SCAN would spread it out, and moves with the valence-band top from r²SCAN to HSE06. It isn't known whether the defect can turn positive, since no starting structure put a second hole into the first one's distortion.", "At a charge of −1, it has 6 Te at 3.00 to 3.30 Å, where Ca had 6 Te at 3.10 to 3.25 Å. At a charge of 0 the defect has the localised hole. It is shared by two Te, which close from 4.42 to 3.95 Å and hold 33% of its orbital each.", "These energies put the crystal 25 meV per atom above its competing phases of other formulas, which is within the functional's error, so it is taken as level with them, which narrows the chemical potentials' range or fixes them.", "These further numbers aren't settled. The distortion that traps the hole costs 0.50 eV, so that its light would peak at 1.66 eV.", "With the Fermi level less than 1.03 eV below the conduction-band bottom its energy is below zero, so it would form until it had pushed the Fermi level back."]}, "run_times": {"this_property": ["Our DFT code, r²SCAN single point, 2 runs (12 atoms): 14 s (3×3×3 k-mesh) and 36 s (96 k-points) on 4 vCPUs (AMD EPYC).", "Our DFT code, r²SCAN single point with band energies, 2 runs (12 atoms, 3×3×3 k-mesh): 14 s (bands at 52 k-points) and 16 s (bands at 80 k-points) on 16 vCPUs (AMD EPYC).", "Our DFT code, r²SCAN single point with band energies (12 atoms, 3×3×3 k-mesh, bands at 26 k-points): 26 s on 4 vCPUs (AMD EPYC).", "Our DFT code, HSE06 single point with band energies, 2 runs (12 atoms, 3×3×3 k-mesh): 2.3 min (bands at 1 k-point) and 3.0 min (bands at 3 k-points) on 16 vCPUs (Intel Xeon).", "Our DFT code, r²SCAN single point with band energies (12 atoms, 60 k-points, bands at 4 k-points): 8 s on 4 vCPUs (AMD EPYC).", "Our DFT code, r²SCAN DFPT Γ-point phonons, permittivity and Born charges with their ground state (12 atoms, 36 k-points, further k-points of its own for the field's response): 2.3 min on 16 vCPUs (Intel Xeon).", "pydefect, finite-size charge corrections, 16 runs: 1 to 2 s each on 4 vCPUs (AMD EPYC), summing to 31 s.", "Its runs, timed or not, include those on the perfect crystal, and any on an element, but not those behind its hull of competing phases."]}}